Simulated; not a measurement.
{"formula": "Rb3La2InO6", "space_group": "C2/m", "property": "electric field gradients and quadrupole couplings", "method": {"name": "r²SCAN", "program": "dft", "known_error": "In our tests on 74 crystals, 83 quadrupole couplings of various elements lay typically 10% from the measured ones, and within 25% four times in five, though small ones can be far off."}, "notes": ["The gradients are for atoms at rest. Vzz is the tensor's principal value of largest size. A coupling is the size of eQVzz/h, for the isotope's tabulated quadrupole moment Q (Stone, IAEA, INDC(NDS)-0833, 2021). A site's number counts its element's sites in the structure's order.", "Spin–orbit coupling is left out, which can move the gradients at and beside In. In our tests it moved some heavy elements' by next to nothing, and Bi's in Bi₂Se₃ by over half.", "The remaining notes are on the crystal's structure and ground state.", "The gap in r²SCAN is typically 20 to 30% too narrow, by our tests."], "values": {"sites": {"Rb1": {"Vzz_1e21_V_per_m2": -11.8, "asymmetry": 0.05, "isotope": "87Rb", "quadrupole_coupling_size_MHz": 38.2, "highest_NQR_line_MHz": 19.1}, "Rb2": {"Vzz_1e21_V_per_m2": -11.1, "asymmetry": 0.02, "isotope": "87Rb", "quadrupole_coupling_size_MHz": 35.9, "highest_NQR_line_MHz": 17.9}, "La": {"Vzz_1e21_V_per_m2": 20.7, "asymmetry": 0.0, "isotope": "139La", "quadrupole_coupling_size_MHz": 103, "highest_NQR_line_MHz": 22.1}, "In": {"Vzz_1e21_V_per_m2": 3.79, "asymmetry": 0.03, "Vzz_axis": "at 57° to its shortest bond (to O)", "isotope": "115In", "quadrupole_coupling_size_MHz": 70.7, "highest_NQR_line_MHz": 11.8}, "O1": {"Vzz_1e21_V_per_m2": 4.95, "asymmetry": 0.13, "isotope": "17O", "quadrupole_coupling_size_MHz": 3.06, "highest_NQR_line_MHz": 0.916}, "O2": {"Vzz_1e21_V_per_m2": 5.01, "asymmetry": 0.15, "isotope": "17O", "quadrupole_coupling_size_MHz": 3.1, "highest_NQR_line_MHz": 0.926}}}, "structure": {"cell": {"a": 6.235, "b": 10.798, "c": 6.85, "beta": 107.57}, "sites": [["Rb", "2a", 0, 0, 0], ["Rb", "4g", 0, 0.3376, 0], ["La", "4h", 0, 0.1669, 0.5], ["In", "2d", 0, 0.5, 0.5], ["O", "4i", 0.2474, 0, 0.6815], ["O", "8j", 0.2166, 0.3438, 0.6815]], "relaxed_in": "r²SCAN", "starting_structure": "a calculated one from the Alexandria database"}, "ground_state": {"method": "r²SCAN", "program": "dft", "energy_above_hull_meV_per_atom": 52, "magnetic_order": "none"}, "notes_on_the_results": {"notes": ["By Löwdin's projections, In's p orbital along the axis of Vzz holds 0.44 electrons, and the two across it 0.42 each on average. These counts move charge from anions to cations, so they compare only between sites with like neighbours, and to about 0.03 electron. In our tests an imbalance of under 0.2 electron followed the gradient poorly."]}, "run_times": {"this_property": ["r²SCAN single point with electric field gradients (12 atoms, 180 k-points): 27 s on 4 vCPUs (Intel Xeon).", "r²SCAN single point (12 atoms, 180 k-points): 36 s on 4 vCPUs (Intel Xeon).", "Together these used 4.2 vCPU-minutes."]}}